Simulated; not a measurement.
{"formula": "Ti2InC", "space_group": "P6_3/mmc", "property": "the elastic constants, and the bulk, shear and Young's moduli", "method": {"name": "small strains, starting from the crystal as relaxed in LDA", "program": "our DFT code", "run_in": "LDA", "as_run": ["Our DFT code strained the relaxed crystal, in LDA."], "in_general": "The cell is strained slightly along each independent direction, its atoms are relaxed, and the elastic constants are read from the stresses, in the ground state's own method and magnetic order. The moduli are Hill's means for a dense polycrystal at 0 K. They say how a perfect crystal gives at first, and nothing of when it yields or breaks. Our DFT code, VASP or ABINIT gives the forces and stresses, and our own scripts fit the constants to them. Outside our DFT code they also relax the atoms, and they correct VASP's stress for its cutoff."}, "notes": ["Our DFT code strained the relaxed crystal, in LDA."], "structure": {"cell": {"a": 3.081, "c": 13.882}, "sites": [["Ti", "4f", "1/3", "2/3", 0.5789], ["In", "2c", "1/3", "2/3", 0.25], ["C", "2a", 0, 0, 0]], "relaxed_in": "LDA", "starting_structure": "a calculated one from the Materials Project"}, "values": {"bulk_modulus_in_GPa": 149, "shear_modulus_in_GPa": 109, "Young's_modulus_in_GPa": 264}, "notes_on_the_results": {"notes": ["Elastic constants in GPa (atoms relaxed under strains of about 2%, x along a and y in the plane of a and b): C₁₁ = 320, C₁₂ = 79.4, C₁₃ = 68.0, C₃₃ = 278, C₄₄ = 97.8.", "A polycrystal, by Hill's mean: bulk modulus 149 GPa, shear modulus 109 GPa, Young's modulus 264 GPa, Poisson's ratio 0.21."]}, "run_times": {"this_calculation": ["Our DFT code, LDA relaxation in a fixed cell for the elastic constants, 4 runs (8 atoms, 2,420 k-points): from 11 s (3 steps) to 67 s (5 steps) on 16 vCPUs, summing to 2.2 min."]}}